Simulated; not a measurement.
{"formula": "C14H18Br2N2", "space_group": "P1", "property": "Bader charges", "method": {"name": "r²SCAN+rVV10, with Bader's analysis of the density", "program": "our DFT code", "known_error": "In our tests on over 100 crystals, our DFT code's and VASP's mean charges of an element differed by 0.01 e in the median, and by about 0.3 e at most, in perchlorates, where our DFT code's match a calculation with all the electrons."}, "notes": ["Sites are numbered by element in the order of the structure's list, and are given only where an element's atoms differ by 0.05 e or more.", "A Bader charge is not an oxidation state: in a salt it's usually smaller, and in an alloy it also counts how the atoms share the space.", "Our own script averages the atoms' charges, and gives any maximum of the density on a bond between two like atoms of a non-metal or metalloid to those atoms.", "The remaining notes are on the crystal's structure and ground state.", "In a crystal of molecules, the gap in r²SCAN+rVV10 was typically 35 to 45% narrower than by G₀W₀ in our tests."], "structure": {"cell": {"a": 6, "b": 7.184, "c": 9.678, "alpha": 94.96, "beta": 103.68, "gamma": 113.85}, "sites": [["C", "1a", 0, 0, 0], ["C", "1a", 0.0214, 0.5025, 0.8446], ["C", "1a", 0.1205, 0.4394, 0.7238], ["C", "1a", 0.174, 0.9437, 0.238], ["C", "1a", 0.2142, 0.0382, 0.117], ["C", "1a", 0.3851, 0.9876, 0.357], ["C", "1a", 0.4681, 0.1685, 0.1224], ["C", "1a", 0.6651, 0.2063, 0.242], ["C", "1a", 0.7205, 0.7782, 0.1236], ["C", "1a", 0.7587, 0.8744, 0.0045], ["C", "1a", 0.7958, 0.5381, 0.765], ["C", "1a", 0.8341, 0.1697, 0.4899], ["C", "1a", 0.9058, 0.3801, 0.5808], ["C", "1a", 0.925, 0.8117, 0.2392], ["H", "1a", 0.0287, 0.0687, 0.9065], ["H", "1a", 0.1669, 0.3094, 0.7416], ["H", "1a", 0.1657, 0.6431, 0.9223], ["H", "1a", 0.2892, 0.5693, 0.7159], ["H", "1a", 0.3651, 0.9232, 0.453], ["H", "1a", 0.5064, 0.2377, 0.0304], ["H", "1a", 0.5295, 0.6795, 0.1264], ["H", "1a", 0.5686, 0.24, 0.6446], ["H", "1a", 0.571, 0.4256, 0.5454], ["H", "1a", 0.5958, 0.8516, 0.9149], ["H", "1a", 0.6495, 0.508, 0.8197], ["H", "1a", 0.7784, 0.0453, 0.5502], ["H", "1a", 0.8642, 0.3055, 0.2544], ["H", "1a", 0.8562, 0.6926, 0.7397], ["H", "1a", 0.8968, 0.7409, 0.3321], ["H", "1a", 0.9597, 0.5002, 0.5168], ["H", "1a", 0.9579, 0.3778, 0.904], ["H", "1a", 0.9985, 0.1772, 0.4567], ["N", "1a", 0.6192, 0.116, 0.358], ["N", "1a", 0.6849, 0.3843, 0.6253], ["Br", "1a", 0.3181, 0.9849, 0.7158], ["Br", "1a", 0.374, 0.5308, 0.3794]], "relaxed_in": "r²SCAN+rVV10", "starting_structure": "a measured one from the Crystallography Open Database"}, "values": {"mean_charges_e": {"C": 0.12, "H": 0.13, "N": -1.24, "Br": -0.74}, "charges_of_unlike_sites_e": {"C1": -0.02, "C2": 0.02, "C3": -0.02, "C4": 0.03, "C5": 0.0, "C6": 0.51, "C7": 0.04, "C8": 0.38, "C9": -0.04, "C10": -0.05, "C11": 0.28, "C12": 0.3, "C13": 0.29, "C14": -0.03, "H1": 0.08, "H2": 0.04, "H3": 0.03, "H4": 0.05, "H5": 0.18, "H6": 0.1, "H7": 0.08, "H8": 0.46, "H9": 0.47, "H10": 0.1, "H11": 0.05, "H12": 0.09, "H13": 0.15, "H14": 0.08, "H15": 0.1, "H16": 0.08, "H17": 0.02, "H18": 0.1, "N1": -1.35, "N2": -1.13}, "mean_basin_volumes_Å3": {"C": 9.9, "H": 6.0, "N": 10.7, "Br": 43.0}}, "ground_state": {"method": "r²SCAN+rVV10", "program": "our DFT code", "energy_above_hull_meV_per_atom": 154, "magnetic_order": "none"}, "notes_on_the_results": {"notes": ["The basins leave out 3% of the cell, where the density is under 0.001 electrons per bohr³.", "The remaining notes are on the crystal's structure and ground state.", "Its volume ends 5% smaller than in the measured structure from which it began. The calculation leaves out thermal and zero-point expansion."]}, "run_times": {"this_property": ["Our DFT code, r²SCAN+rVV10 single point with Bader charges (36 atoms, 120 k-points): 22 s on 16 vCPUs (AMD EPYC)."]}}